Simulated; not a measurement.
{"formula": "NaLa2IrO6", "space_group": "P2_1/c", "property": "altermagnetism and spin splitting", "method": {"name": "r²SCAN", "program": "dft", "known_error": "Its classing of a given order agreed with a second analysis for all 137 antiferromagnets in our tests, so it is as sure as the calculated order and structure."}, "notes": ["These values belong to the calculated collinear order, which may well not be the real one, and another order would have others.", "The values leave out spin–orbit coupling.", "The remaining notes are on the crystal's structure and ground state.", "The magnetic orders were compared without spin–orbit coupling, which is strong on Ir, and can change which is lowest.", "r²SCAN can choose the wrong magnetic order, or give one to a crystal that really has none."], "caution": "The crystal's structure or ground state is in some doubt; see the notes after the results.", "values": {"is_altermagnet": false, "largest_spin_moment_within_a_sphere_μB": 0.82, "best_other_order_less_best_altermagnet_meV_per_magnetic_atom": -11}, "structure": {"cell": {"a": 5.586, "b": 5.924, "c": 9.691, "beta": 123.44}, "sites": [["Na", "2a", 0, 0, 0], ["La", "4e", 0.2293, 0.0663, 0.744], ["Ir", "2d", 0.5, 0, 0.5], ["O", "4e", 0.1552, 0.1763, 0.449], ["O", "4e", 0.2806, 0.7247, 0.4441], ["O", "4e", 0.3666, 0.0398, 0.2635]], "relaxed_in": "r²SCAN", "starting_structure": "a measured one from the Crystallography Open Database"}, "ground_state": {"method": "r²SCAN", "program": "dft", "energy_above_hull_meV_per_atom": 0, "magnetic_order": "antiferromagnetic"}, "notes_on_the_results": {"notes": ["In the calculated order, spins are parallel out to 5.59 Å, and opposed in half of the Ir–Ir pairs at 5.68 Å and in half at 5.80 Å. The real crystal's pattern can be another.", "It isn't an altermagnet, since a translation takes one spin's atoms to the other's, which makes the two spins' bands the same at every k-point. Of the orders that were searched, the best altermagnet lies 11 meV per Ir higher. That compares the best order of each sort on the structure and k-points of the search's rougher runs, and so leaves out what each gains by relaxing.", "The remaining notes are on the crystal's structure and ground state.", "Without a U, the gap in r²SCAN of a compound with moments on an open d shell can be several times too narrow.", "By the formula's charges, its Ir has four 5d electrons, and in an octahedron spin–orbit coupling usually leaves such an ion with no moment (J = 0). So the real crystal may well have no moments on Ir, and no order of them. In our tests K₂OsBr₆ and Ba₂YIrO₆ kept their moments even with the coupling, though both are really non-magnetic (Warzanowski et al., doi:10.1103/PhysRevB.108.125120, 2023; and Hammerath et al., arXiv:1707.06027, 2017)."]}}